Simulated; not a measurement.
{"formula": "Y2PdGa", "space_group": "P2_1/m", "property": "surface energy and work function", "of": {"face": "(1 0 0)", "termination": "Pd, with Y at 0.11 Å beneath it as cut"}, "method": {"name": "r²SCAN on a slab", "program": "dft", "known_error": "In our r²SCAN tests, work functions were 0.2 eV too low on average and up to 0.7 (37 faces of 16 crystals), and five elements' mean surface energies within 21% of measurement; compounds' are untested."}, "notes": ["The surface stress is rough: in our test on one face of a metal, it went from 0.8 to 1.9 N/m with the mesh and the thickness.", "The cut breaks 17.9 Y–Pd (3.03 to 3.13 Å), 11.9 Y–Y (3.64 to 3.66 Å) and 6.0 Y–Ga (3.10 Å) bonds per nm², for the two new faces together.", "The slab is bare and stoichiometric. A learned potential (PET-OMat) chose its cut and starting positions, from which r²SCAN relaxed it. A reconstruction may have been missed, and no other thickness was tried."], "values": {"surface_energy_J_per_m2": 1.3, "work_function_eV": 3.44, "tensile_surface_stress_averaged_over_directions_N_per_m": -0.4, "outer_atoms_move_out_from_slab_middle_A": {"Pd": -0.36}}, "structure": {"cell": {"a": 5.924, "b": 4.481, "c": 7.485, "beta": 111.75}, "sites": [["Y", "2e", 0.1803, 0.25, 0.4142], ["Y", "2e", 0.7176, 0.25, 0.927], ["Pd", "2e", 0.1597, 0.25, 0.7946], ["Ga", "2e", 0.6208, 0.25, 0.2979]], "relaxed_in": "r²SCAN", "starting_structure": "a calculated one from the Alexandria database", "slab": {"atoms": 24, "thickness_A": 16.5, "surface_cell": {"a": 4.48, "b": 7.49, "gamma": 90.0}}}, "ground_state": {"method": "r²SCAN", "program": "dft", "energy_above_hull_meV_per_atom": 45, "magnetic_order": "none"}, "notes_on_the_results": {"notes": ["Another cut of this face gives 1.3 J/m²."]}, "run_times": {"this_property": ["The learned potential PET-OMat, first guess at the structure, which DFT may not use (8 atoms): 8 s on 4 vCPUs (AMD EPYC).", "The learned potential PET-OMat, screening and relaxations of candidate slabs, 3 runs (at most 112 atoms): from 29 s (1 face) to 5.4 min (14 faces) on 16 vCPUs (AMD EPYC), summing to 6.7 min.", "r²SCAN relaxation in a fixed cell, 5 runs (cell with vacuum, 5 steps): from 19 s (16 atoms, 63 k-points) to 33 s (24 atoms, 45 k-points) on 16 vCPUs, summing to 2.0 min.", "r²SCAN single point, 8 runs: from 13 s (16 atoms, 130 k-points, cell with vacuum) to 68 s (24 atoms, 104 k-points, cell with vacuum) on 16 vCPUs, summing to 5.0 min.", "Together these used 3.7 vCPU-hours.", "These runs were for 5 cuts of its faces together."]}}